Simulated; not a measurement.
{"formula": "ZrB12", "space_group": "Fm-3m", "property": "phonon-limited electrical resistivity", "method": {"name": "Harmonic phonons and their coupling to the electrons by linear response in r²SCAN, without spin–orbit coupling, and then the Boltzmann equation, whose result our own script scales to the converged plasma energy", "program": "dft", "known_error": "In our tests it gave 0.35 to 1.6 times the measured resistivities of 37 compounds, and typically 0.85 times."}, "notes": ["The mesh of phonons stands for a supercell 16 Å wide. The electrons' smearing of 0.4 eV, with which the phonons were calculated, can hide a weak charge-density wave. For the sums over the Fermi surface, the phonons and their coupling were interpolated onto a much denser mesh.", "The wire is a square one along an edge of the cubic cell, whose walls scatter every electron diffusely. Wires in other directions may differ: in our two tests on cubic metals, they gave up to 7% more in NiAl, and about twice as much in ReO₃.", "In our tests on 20 superconductors, λ in r²SCAN was typically 1.5 times the value inferred from experiment."], "structure": {"cell": {"a": 7.393}, "sites": [["Zr", "4a", 0, 0, 0], ["B", "48i", 0.5, 0.1696, 0.1696]], "relaxed_in": "r²SCAN", "starting_structure": "a measured one from the Crystallography Open Database"}, "values": {"resistivity_300K_microohm_cm": 20, "resistivity_rise_300K_percent_per_K": 0.39, "resistivity_77K_microohm_cm": 3.3, "resistivity_of_8nm_wire_along_best_of_three_axes_300K_microohm_cm": 30, "current_weighted_mean_free_path_300K_nm": 6.5, "drude_lifetime_300K_fs": 5.5, "electronic_thermal_conductivity_by_wiedemann_franz_300K_W_per_m_K": 36, "plasma_energy_eV": 6.6, "root_mean_square_fermi_speed_1e6_m_per_s": 1.18, "states_of_both_spins_at_fermi_level_per_eV_per_atom": 0.09, "electron_phonon_coupling_lambda": 0.7, "transport_electron_phonon_coupling": 0.85, "phonon_energy_below_which_half_of_the_transport_coupling_lies_meV": 13, "phonon_energy_below_which_half_of_the_resistivity_at_77K_lies_meV": 11}, "measured": ["The measured resistivity is 17.95 μΩ cm, with a residual resistivity of 1.925 μΩ cm, at 300 K, by a four-lead method, on a single crystal (Lortz et al., arXiv:cond-mat/0502193, 2005).", "A measured resistivity includes scattering by defects, and in a magnet by spins.", "Measured: plasma energy 5.5 eV (25 K, fit to reflectivity and ellipsometry).", "Measured: resistivity 17.95 μΩ cm (cubic dodecaboride (UB12 type), single crystal, 300 K, DC four-lead resistivity).", "Measured: resistivity 22 μΩ cm (UB12 type, 293 K)."], "ground_state": {"method": "r²SCAN", "program": "dft", "energy_above_hull_meV_per_atom": 17, "magnetic_order": "none"}, "notes_on_the_results": {"notes": ["In μΩ cm, the resistivity is 1207 times the transport coupling, λ_tr, over the square of the plasma energy in eV, times 0.88 for how fully 300 K excites the phonons, and times 0.99 for the rest: the current favours the states that scatter least, and the bands change within kT of the Fermi level. The rise with temperature and the value at 77 K are by Ziman's formula, which at 77 K lay 10 to 80% above the full Boltzmann equation in our tests.", "The mean free path isn't scaled to the converged plasma energy, and its convergence with the mesh for the Fermi surface wasn't checked. With an eighth of the points on the mesh for the Fermi surface, the resistivity comes out 4% higher, and the wire's differs by 3%. The full mesh's density of states is within 3% of the converged one. There were 2 runs, in which the phonons' mesh, the k-points and the Fermi surface's mesh stood for supercells of the following widths. At 13, 38 and 102 Å, the softest phonons depended much on their interpolation, and λ was 0.71. The run at 16, 47 and 115 Å gave this result. At q = (0.5, 0.5, 0.5) in the reciprocal axes of the cell that is given, where a distortion would double the primitive cell, the phonons are merely interpolated, so an instability there could be missed. Correcting the interpolated phonons on a finer mesh of k-points moves λ by 16%, so it is rougher than usual."]}, "run_times": {"this_property": ["r²SCAN single point, 2 runs (13 atoms): 5 s (5×5×5 k-mesh) and 8 s (1,024 k-points) on 4 vCPUs (AMD EPYC).", "r²SCAN relaxation (13 atoms, 7×7×7 k-mesh, 3 steps): 6 s on 4 vCPUs (AMD EPYC).", "r²SCAN DFPT electron–phonon coupling with its ground state, Boltzmann resistivity and Eliashberg equations (13 atoms, 432 k-points, 16-point q-mesh, 8,192-point fine k- and q-mesh): 2.1 h on 16 vCPUs (Intel Xeon).", "r²SCAN DFPT electron–phonon coupling with its ground state, Boltzmann resistivity and Eliashberg equations (13 atoms, 9×9×9 k-mesh, 3×3×3 q-mesh, 22×22×22 fine k- and q-mesh): 37 min on 60 vCPUs (Intel Xeon).", "Together these used 71 vCPU-hours."]}}